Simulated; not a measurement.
{"formula": "La3S4", "space_group": "I-43d", "property": "the bulk modulus, at the volume where the RPA's energy is least", "method": {"name": "the RPA on the bulk modulus, starting from the crystal as relaxed in r²SCAN", "program": "VASP 6.6.1; our DFT code", "by_quantity": ["bulk modulus: RPA"], "in_general": "Exact exchange plus correlation in the random-phase approximation (RPA), on r²SCAN's orbitals (usually PBEsol's with Na), at five volumes, without vibrations. The ground state's method gives the curve's shape. Against measurements listed by Goldzak et al. (2022) and Levämäki et al. (2014), it missed on average by 2% for seven simple insulators, 4% for ten nonmagnetic transition metals and 7% for five soft metals. r²SCAN missed by 3, 8 and 6%. VASP gives the exchange and correlation energies, or our DFT code for a soft metal, and the other repeats them only in a separate check. Our own scripts choose the cells, combine and extrapolate the runs, and fit the curve.", "caveats": ["The error is judged from the energies' scatter and their changes with the settings, and from the error of the volume, on which a modulus depends steeply. It leaves out the RPA's own error."]}, "notes": ["The error is judged from the energies' scatter and their changes with the settings, and from the error of the volume, on which a modulus depends steeply. It leaves out the RPA's own error. The calculations went as far as 64 k-points, with reduced cutoffs on the finest mesh."], "values": {"bulk_modulus_by_the_RPA_in_GPa": 93}, "structure": {"cell": {"a": 8.758}, "sites": [["La", "12a", 0.375, 0, 0.25], ["S", "16c", 0.0746, 0.0746, 0.0746]], "relaxed_in": "r²SCAN", "starting_structure": "a measured one from the Crystallography Open Database"}, "notes_on_the_results": {"notes": ["VASP calculated the energy by the RPA, with exact exchange, on r²SCAN's orbitals, at 19.64, 21.70, 23.99, 26.51 and 29.30 Å³ per atom. At each volume, r²SCAN relaxed the atoms.", "Bulk modulus by the RPA: 93 ± 8 GPa, at zero pressure and without vibrations. That is at 23.20 Å³ per atom, where its energy is least.", "From the same cells r²SCAN gives 79 GPa, at its own 23.99 Å³ per atom, and 94 at the RPA's volume.", "At those volumes the RPA's energy lies 204, 26, 0, 94 and 265 meV per atom above the lowest of them, and r²SCAN's figures are 277, 64, 0, 53 and 182.", "r²SCAN's curve is scaled and tilted to fit the RPA's energies, which scatter about it by 1.4 meV per atom. The symmetry is kept, so nothing here tests whether the crystal is stable."], "on_the_method": {"uncertainty_of_the_calculation": {"bulk modulus": "7.5 GPa"}}}, "run_times": {"this_calculation": ["Our DFT code, r²SCAN relaxation in a fixed cell, 5 runs (14 atoms, 7×7×7 k-mesh): from 10 s to 32 s (both of those: 3 steps) on 16 vCPUs, summing to 1.9 min."]}}